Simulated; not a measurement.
{"formula": "YSc2Pd4Al", "space_group": "R-3m", "property": "plasma frequency and Fermi velocity", "method": {"name": "r²SCAN", "program": "The DFT code and BoltzTraP2 26.3.1", "known_error": "In our tests on 28 metals, its plasma frequencies missed the measured ones by 13% in the median and were mostly too high, most of all in the magnets Fe and FeSn, at 1.7 and 2.6 times the measured."}, "notes": ["BoltzTraP2 interpolated the bands from 1030 irreducible k-points. The sums over the Fermi surface are at 300 K, without spin–orbit coupling. The plasma frequency is Drude's, unscreened. All electrons are taken to have one mean free path λ, which isn't calculated. Correlations that make electrons heavier are left out."], "values": {"plasma_frequency_eV": 3.52, "rms_fermi_velocity_1e5_m_per_s": 3.88, "resistivity_times_mean_free_path_1e-16_ohm_m2": 16.8, "lowest_plasma_frequency_eV": 3.49, "highest_plasma_frequency_eV": 3.54, "resistivity_times_mean_free_path_along_best_axis_1e-16_ohm_m2": 16.4, "resistivity_times_mean_free_path_along_worst_axis_1e-16_ohm_m2": 17.6}, "structure": {"cell": {"a": 4.585, "c": 23.851}, "sites": [["Y", "3a", 0, 0, 0], ["Sc", "6c", 0, 0, 0.2422], ["Pd", "6c", 0, 0, 0.1292], ["Pd", "6c", 0, 0, 0.394], ["Al", "3b", 0, 0, 0.5]], "relaxed_in": "r²SCAN", "starting_structure": "a calculated one from the Alexandria database"}, "ground_state": {"method": "r²SCAN", "program": "dft", "energy_above_hull_meV_per_atom": 42, "magnetic_order": "none"}, "notes_on_the_results": {"notes": ["The plasma frequency is 3.54 eV in the ab plane and 3.49 along c, with a root mean square of 3.52. On their own k-mesh, these sums have 0.57 states per eV and atom at the Fermi level.", "The resistivity times λ is 16.4 × 10⁻¹⁶ Ω m² in the ab plane and 17.6 along c, with a harmonic mean of 16.8."]}, "run_times": {"this_property": ["r²SCAN single point with band energies, 2 runs (8 atoms, 392 k-points): 18 s (bands at 58 k-points) and 25 s (bands at 144 k-points) on 4 vCPUs (AMD EPYC).", "r²SCAN single point with band energies, 5 runs (8 atoms, 392 k-points): from 13 s (bands at 396 k-points) to 17 s (bands at 1,030 k-points) on 16 vCPUs (AMD EPYC), summing to 74 s.", "BoltzTraP2, band interpolation and Boltzmann transport, 4 runs (8 atoms, 5 bands): from 3 s (396 irreducible k-points) to 6 s (1,030 irreducible k-points) on 4 vCPUs (AMD EPYC), summing to 17 s.", "Together these used 24 vCPU-minutes."]}}